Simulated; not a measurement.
{"material": "P6₃/mmc Ti₂GaC(0001) on R-3m Pt₂Te₃(0001)", "family": "joints between two conductors", "design": {"substrate": "Pt2Te3", "film": "Ti2GaC", "fit": 1}, "method": "One abrupt interface between two stoichiometric slabs in vacuum, at 0 K, with the film strained to the substrate. Indices are on the axes of each space group's standard setting. Each crystal was relaxed beforehand in r²SCAN+rVV10 in VASP. The learned potential PET-MAD ranked its faces and endings, and with D3 chose the arrangement, and but for magnetic metals and some other magnets set the film's thinning and inner displacements and each slab's far face, which DFT holds as they are. r²SCAN+rVV10 in our DFT code (PAW, 480 eV, dipole correction) relaxed up to 6 Å on each side of the interface, and the same atoms of each slab alone, for up to three pairs of endings. The values are those of the pair with the highest work of separation less the cost of its two cuts, which is the potential's less what the bare slabs gain in DFT.", "check_against_measurements": {"summary": "The works were compared with published values for 30 pairs. The 6 pairs of solid elements, whose values rest on estimated surface energies, were 0.27 J/m² off (root mean square), but the 24 of a metal on a carbide, nitride or boride, mostly measured as liquid drops and then raised by 28% (the median by which the solid metals' calculated surface energies exceed their liquids' measured surface tensions), were 1.3 J/m² too high on average, and their differences hardly beat predicting none (1.15 against 1.26 J/m²). The work functions of 41 faces, nearly all of elements, were 0.31 eV off, and 0.11 eV too low on average. Works between other compounds, and the distance, are unchecked. About a fifth of the library was added after this comparison: most of its magnets, ordered alloys and semimetals, every crystal of over 24 atoms, and those with Pr, Nd or a noble gas.", "properties": {"work of separation": {"bar": "missed, with an error in a change of 1.18 J/m², against a bar of 0.45 and 1.44 for predicting no change", "least_change_taken_as_resolved": "1.45 J/m²"}, "contact potential": {"bar": "missed, with an error in a change of 0.41 eV, against a bar of 0.30 and 0.82 for predicting no change", "least_change_taken_as_resolved": "0.45 eV"}}}, "warnings": ["Nothing tests how far the two crystals would react in time, or whether this interface could be grown. Other faces, endings or oxygen contents can give very different values."], "substrate": {"formula": "Pt2Te3", "space_group": "R-3m", "lattice_lengths_A": [4.014, 4.014, 51.778], "face": "(0001)", "cells_in_the_ending": 1, "outer_planes_before_relaxing": "Te, Pt at 1.4 Å, Te at 2.7 Å", "on_the_relaxed_bare_face": "each element's outermost atom lies at a depth of 0.0 Å for Te and 1.4 Å for Pt", "bare_work_function_eV": 4.68}, "film": {"formula": "Ti2GaC", "space_group": "P6_3/mmc", "lattice_lengths_A": [3.064, 3.064, 13.316], "face": "(0001)", "cells_in_the_ending": 1, "outer_planes_before_relaxing": "Ti, C at 1.1 Å, Ti at 2.3 Å", "on_the_relaxed_bare_face": "each element's outermost atom lies at a depth of 0.0 Å for Ti, 1.1 Å for C and 4.5 Å for Ga", "note": "The lattice lengths are the unstrained crystal's, and the bare levels the strained film's.", "bare_work_function_eV": 4.83}, "fit": "7 cells of Ti₂GaC(0001) on 4 of Pt₂Te₃(0001), with [41-50] along [1-210], in 55.8 Å² and 96 atoms; the film is strained by −1.0% and −1.0% in the plane and +0.7% along its normal", "values": {"work_of_separation_J_per_m2": 2.39, "shortest_distance_across_A": 2.63, "contact_potential_eV": 0.14}, "standard_errors": {}, "definitions": {"work_of_separation_J_per_m2": "The energy to part the interface into two relaxed slabs, with the film still strained.", "shortest_distance_across_A": "The shortest distance between an atom of the substrate and one of the film.", "contact_potential_eV": "The film's work function less the substrate's, on the bare faces that join."}, "search": ["the learned potential PET-MAD, with D3's dispersion, relaxed 32 placings of 2 pairs of endings, and has a work of separation of 2.91 J/m² for this one", "Pt₂Te₃ ends, before relaxing and in one cell of its face, in Te, Pt at 1.4 Å, Te at 2.7 Å", "Ti₂GaC ends, before relaxing and in one cell of its face, in Ti, C at 1.1 Å, Ti at 2.3 Å"], "other_endings": [], "bonding": "shortest distance across 2.63 Å (Ti–Te, the film's atom first); contacts within 1.17 times their covalent radii and 0.7 Å of both atoms' shortest: Ti–Te 21.5 per nm² at 2.63–3.15 Å", "structure": {"cell_A": [[8.027, 0.0, 0.0], [-4.014, 6.952, 0.0], [0.0, 0.0, 43.2]], "symbols": "Te Pt Te Te Pt Pt Te Te Pt Te Te Pt Te Te Pt Pt Te Te Pt Te Te Pt Te Te Pt Pt Te Te Pt Te Te Pt Te Te Pt Pt Te Te Pt Te Ga Ti C Ti Ga Ti C Ti Ga Ti C Ti Ga Ti C Ti Ga Ti C Ti Ga Ti C Ti Ga Ti C Ti Ga Ti C Ti Ga Ti C Ti Ga Ti C Ti Ga Ti C Ti Ga Ti C Ti Ga Ti C Ti Ga Ti C Ti", "substrate_atoms": 40, "positions_from_the_learned_potential_A": [[-0.01, 2.31, 7.49], [2.0, 1.15, 8.89], [4.0, 6.95, 10.26], [0.0, 2.32, 12.96], [2.01, 1.16, 14.17], [2.01, 3.48, 15.63], [-0.0, 2.32, 16.84], [2.07, 1.19, 19.4], [-4.0, 6.94, 20.78], [0.17, 2.18, 22.31], [-2.02, 5.79, 7.49], [-0.01, 4.63, 8.89], [6.01, 3.47, 10.26], [-2.01, 5.79, 12.96], [0.0, 4.63, 14.17], [-0.0, 6.95, 15.63], [-2.01, 5.79, 16.84], [-0.01, 4.57, 19.39], [-2.0, 3.5, 20.78], [-2.01, 5.8, 22.28], [4.0, 2.31, 7.49], [6.01, 1.15, 8.89], [-0.01, 6.95, 10.26], [4.01, 2.32, 12.96], [6.02, 1.16, 14.17], [6.02, 3.48, 15.63], [4.01, 2.32, 16.84], [6.02, 1.16, 19.5], [3.99, 0.0, 20.78], [4.05, 2.53, 22.31], [2.0, 5.79, 7.49], [4.0, 4.63, 8.89], [2.0, 3.47, 10.26], [2.01, 5.79, 12.96], [4.01, 4.63, 14.17], [4.01, 6.95, 15.63], [2.01, 5.79, 16.84], [3.96, 4.69, 19.39], [2.01, 3.48, 20.8], [1.8, 5.72, 22.31], [3.16, 0.19, 35.71], [1.43, 0.51, 33.57], [2.58, 1.84, 32.4], [3.15, 0.18, 31.25], [1.43, 0.52, 29.09], [3.14, 0.18, 26.92], [2.57, 1.84, 25.73], [1.41, 0.52, 24.61], [4.3, 6.14, 35.71], [2.58, 6.47, 33.57], [-0.29, 0.84, 32.4], [4.3, 6.14, 31.25], [2.58, 6.48, 29.09], [4.31, 6.14, 26.92], [-0.27, 0.86, 25.8], [2.59, 6.49, 24.7], [-1.43, 4.16, 35.71], [4.87, 4.49, 33.57], [-2.01, 5.81, 32.4], [-1.44, 4.16, 31.25], [4.87, 4.49, 29.09], [-1.43, 4.17, 26.92], [-2.01, 5.81, 25.77], [4.88, 4.47, 24.61], [1.44, 5.15, 35.71], [-0.29, 5.48, 33.57], [0.86, 6.8, 32.4], [1.43, 5.15, 31.25], [-0.29, 5.48, 29.09], [1.44, 5.13, 26.91], [0.87, 6.79, 25.8], [-0.28, 5.5, 24.61], [3.73, 3.16, 35.71], [2.01, 3.49, 33.57], [3.15, 4.82, 32.4], [3.73, 3.16, 31.25], [2.01, 3.5, 29.09], [3.7, 3.17, 26.91], [3.16, 4.81, 25.73], [2.01, 3.5, 24.51], [6.02, 1.18, 35.71], [4.3, 1.51, 33.57], [5.45, 2.83, 32.4], [6.02, 1.18, 31.25], [4.3, 1.51, 29.09], [6.02, 1.18, 26.95], [5.43, 2.84, 25.8], [4.31, 1.49, 24.7], [0.86, 2.17, 35.71], [-0.86, 2.5, 33.57], [0.29, 3.82, 32.4], [0.86, 2.17, 31.25], [-0.86, 2.5, 29.09], [0.88, 2.19, 26.91], [0.3, 3.84, 25.73], [-0.88, 2.51, 24.7]], "relaxed_positions_A": [[-0.01, 2.31, 7.49], [2.0, 1.15, 8.89], [4.0, 6.95, 10.26], [0.0, 2.32, 12.96], [2.01, 1.16, 14.17], [2.01, 3.48, 15.63], [0.0, 2.32, 16.84], [2.1, 1.18, 19.41], [-3.97, 6.93, 20.77], [0.21, 2.13, 22.34], [-2.02, 5.79, 7.49], [-0.01, 4.63, 8.89], [6.01, 3.47, 10.26], [-2.01, 5.79, 12.96], [0.0, 4.63, 14.17], [0.0, 6.95, 15.63], [-2.01, 5.79, 16.84], [-0.03, 4.52, 19.39], [-2.02, 3.5, 20.76], [-1.99, 5.79, 22.34], [4.0, 2.31, 7.49], [6.01, 1.15, 8.89], [-0.01, 6.95, 10.26], [4.01, 2.32, 12.96], [6.02, 1.16, 14.17], [6.02, 3.48, 15.63], [4.01, 2.32, 16.84], [6.01, 1.13, 19.52], [3.98, -0.03, 20.78], [4.07, 2.59, 22.35], [2.0, 5.79, 7.49], [4.0, 4.63, 8.89], [2.0, 3.47, 10.26], [2.01, 5.79, 12.96], [4.01, 4.63, 14.17], [4.01, 6.95, 15.63], [2.01, 5.79, 16.84], [3.95, 4.7, 19.4], [2.0, 3.47, 20.81], [1.75, 5.7, 22.35], [3.14, 0.18, 35.76], [1.42, 0.51, 33.62], [2.57, 1.83, 32.45], [3.14, 0.17, 31.31], [1.42, 0.51, 29.14], [3.13, 0.18, 26.95], [2.56, 1.84, 25.75], [1.4, 0.51, 24.65], [4.29, 6.14, 35.76], [2.57, 6.46, 33.62], [-0.3, 0.84, 32.45], [4.29, 6.13, 31.31], [2.57, 6.47, 29.14], [4.29, 6.14, 26.95], [-0.29, 0.87, 25.82], [2.59, 6.5, 24.71], [-1.44, 4.15, 35.76], [4.86, 4.48, 33.62], [-2.02, 5.8, 32.45], [-1.45, 4.15, 31.31], [4.86, 4.48, 29.14], [-1.44, 4.16, 26.95], [-2.02, 5.81, 25.8], [4.86, 4.48, 24.65], [1.42, 5.14, 35.76], [-0.3, 5.47, 33.62], [0.85, 6.8, 32.45], [1.42, 5.14, 31.31], [-0.3, 5.47, 29.14], [1.42, 5.13, 26.94], [0.86, 6.79, 25.82], [-0.29, 5.5, 24.64], [3.72, 3.16, 35.76], [1.99, 3.48, 33.62], [3.14, 4.81, 32.45], [3.71, 3.15, 31.31], [1.99, 3.49, 29.14], [3.69, 3.17, 26.94], [3.14, 4.81, 25.76], [2.0, 3.5, 24.54], [6.01, 1.17, 35.76], [4.29, 1.5, 33.62], [5.44, 2.82, 32.45], [6.01, 1.17, 31.31], [4.29, 1.5, 29.14], [6.01, 1.18, 26.98], [5.41, 2.84, 25.82], [4.3, 1.48, 24.72], [0.85, 2.16, 35.76], [-0.87, 2.49, 33.62], [0.27, 3.82, 32.45], [0.85, 2.16, 31.31], [-0.87, 2.5, 29.14], [0.86, 2.19, 26.93], [0.28, 3.83, 25.75], [-0.91, 2.51, 24.7]], "largest_force_eV_per_A": 0.021}, "run_times": ["structure search with the learned potential PET-MAD and D3 (96 atoms): 127 s on 16 vCPUs (AMD EPYC).", "r²SCAN+rVV10 relaxation of a slab in our DFT code, 3 runs (40 to 96 atoms): 43 to 148 s each on 16 vCPUs (AMD EPYC).", "r²SCAN+rVV10 single point of a slab in our DFT code, 3 runs (40 to 96 atoms): 63 to 271 s each on 16 vCPUs (AMD EPYC, Intel Xeon)."]}